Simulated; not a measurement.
{"formula": "NaLi2Sc3S6", "space_group": "C2/m", "property": "effective masses", "method": {"name": "r²SCAN without spin–orbit coupling or phonons, as the bare bands' conductivity masses, averaged over each edge's carriers at 300 K", "program": "The DFT code and BoltzTraP2 26.3.1", "known_error": "In our tests against HSE06 with spin–orbit coupling, r²SCAN's mean masses were 8% off for the electrons of 12 semiconductors and 13% off for the holes of nine, which were mostly too light."}, "notes": ["A carrier's mass is the harmonic mean over directions.", "The distance to the next band is the least at one k-point, among the states within 0.1 eV of the edge.", "Coordinates of k are in the reciprocal axes of the conventional cell.", "The remaining notes are on the crystal's structure and ground state.", "The gap in r²SCAN is typically 20 to 30% too narrow, by our tests."], "values": {"electron_mass_mₑ": 0.67, "electron_masses_by_direction_mₑ": {"along b": 0.58, "at 25° from [101]": 0.6, "at 17° from [10−1]": 0.93}, "electron_density_of_states_mass_mₑ": 1.7, "effective_density_of_conduction_states_at_300_K_per_cm3": 5.6e+19, "conduction_bottom_at": "zone-boundary point k = (1, 0, 0)", "distance_to_the_next_conduction_band_eV": 0.36, "hole_mass_mₑ": 0.74, "hole_masses_by_direction_mₑ": {"at 23° from [101]": 0.52, "along b": 0.53, "at 19° from [10−1]": 4.2}, "hole_density_of_states_mass_mₑ": 1.6, "effective_density_of_valence_states_at_300_K_per_cm3": 5.2e+19, "valence_top_at": "Γ", "distance_to_the_next_valence_band_eV": 0.0}, "structure": {"cell": {"a": 16.499, "b": 3.72, "c": 7.589, "beta": 104.89}, "sites": [["Na", "2a", 0, 0, 0], ["Li", "4i", 0.331, 0, 0.6627], ["Sc", "2c", 0, 0, 0.5], ["Sc", "4i", 0.3328, 0, 0.1683], ["S", "4i", 0.1637, 0, 0.5908], ["S", "4i", 0.1725, 0, 0.075], ["S", "4i", 0.4958, 0, 0.2655]], "relaxed_in": "r²SCAN", "starting_structure": "a calculated one from the Alexandria database"}, "ground_state": {"method": "r²SCAN", "program": "dft", "energy_above_hull_meV_per_atom": 10, "magnetic_order": "none"}, "notes_on_the_results": {"notes": ["Two bands meet at the valence top, to within 5 meV."]}, "run_times": {"this_property": ["r²SCAN single point with band energies, 5 runs (12 atoms, 36 k-points): from 5 s (bands at 266 k-points) to 20 s (bands at 287 k-points) on 16 vCPUs, summing to 60 s.", "BoltzTraP2, band interpolation and Boltzmann transport (12 atoms, 5 bands, 593 irreducible k-points): 7 s on 4 vCPUs (AMD EPYC).", "Together these used 16 vCPU-minutes."]}}